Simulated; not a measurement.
{"formula": "CaScZn2", "space_group": "P4/mmm", "property": "plasma frequency and Fermi velocity", "method": {"name": "r²SCAN", "program": "The DFT code and BoltzTraP2 26.3.1", "known_error": "In our tests on 28 metals, its plasma frequencies missed the measured ones by 13% in the median and were mostly too high, most of all in the magnets Fe and FeSn, at 1.7 and 2.6 times the measured."}, "notes": ["BoltzTraP2 interpolated the bands from 228 irreducible k-points. The sums over the Fermi surface are at 300 K, without spin–orbit coupling. The plasma frequency is Drude's, unscreened. All electrons are taken to have one mean free path λ, which isn't calculated. Correlations that make electrons heavier are left out."], "values": {"plasma_frequency_eV": 4.71, "rms_fermi_velocity_1e5_m_per_s": 5.59, "resistivity_times_mean_free_path_1e-16_ohm_m2": 12.7, "lowest_plasma_frequency_eV": 3.03, "highest_plasma_frequency_eV": 5.36, "resistivity_times_mean_free_path_along_best_axis_1e-16_ohm_m2": 9.91, "resistivity_times_mean_free_path_along_worst_axis_1e-16_ohm_m2": 29.0}, "structure": {"cell": {"a": 3.481, "c": 6.972}, "sites": [["Ca", "1a", 0, 0, 0], ["Sc", "1b", 0, 0, 0.5], ["Zn", "2h", 0.5, 0.5, 0.2911]], "relaxed_in": "r²SCAN", "starting_structure": "a calculated one from the Alexandria database"}, "ground_state": {"method": "r²SCAN", "program": "dft", "energy_above_hull_meV_per_atom": 12, "magnetic_order": "none"}, "notes_on_the_results": {"notes": ["The plasma frequency is 5.36 eV in the ab plane and 3.03 along c, with a root mean square of 4.71. On their own k-mesh, these sums have 0.57 states per eV and atom at the Fermi level.", "The resistivity times λ is 9.91 × 10⁻¹⁶ Ω m² in the ab plane and 29.0 along c, with a harmonic mean of 12.7."]}, "run_times": {"this_property": ["r²SCAN single point with band energies, 3 runs (4 atoms, 512 k-points): from 9 s (bands at 105 k-points) to 15 s (bands at 320 k-points) on 4 vCPUs (AMD EPYC), summing to 36 s.", "BoltzTraP2, band interpolation and Boltzmann transport, 2 runs (4 atoms): 5 s (4 bands, 105 irreducible k-points) and 7 s (5 bands, 228 irreducible k-points) on 4 vCPUs (AMD EPYC).", "Together these used 3.2 vCPU-minutes."]}}